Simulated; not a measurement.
{"material": "La₀.₅Bi₀.₅InO₃/PbHfO₃ on SrZr₀.₇₅Ge₀.₂₅O₃(001)", "family": "junctions of perovskite oxides", "design": {"substrate": "SrZr0.75Ge0.25O3", "face": "001", "first": "La0.5Bi0.5InO3", "second": "PbHfO3"}, "junction": "La₀.₅Bi₀.₅InO₃/PbHfO₃ on SrZr₀.₇₅Ge₀.₂₅O₃(001)", "structure": "perovskite", "substrate": "SrZr₀.₇₅Ge₀.₂₅O₃", "face": "(001)", "method": {"program": "dft", "version": "0.2.0 for most permittivities and relaxations of superlattices", "settings": "PAW at 520 eV. Each layer is relaxed in r²SCAN as a strained bulk crystal. Its band edges are those of a dielectric-dependent hybrid, which is PBE0 with its share of exact exchange set once to the inverse of the layer's electronic permittivity in r²SCAN. r²SCAN adds the shifts from a finer k-mesh and from spin–orbit coupling. The potentials at the atoms of an r²SCAN superlattice line up the two layers, whose middles are held while the interfaces relax, and the barriers are the mean of its two interfaces'."}, "check_against_measurements": {"summary": "The barrier for holes was compared with five measured junctions (Schafranek et al., 2011; Treske et al., 2015; Baniecki et al., 2017; Kim et al., 2019; Hoffmann et al., 2026), which are too few for a verdict. Two of the five are photoemission values that their authors think 0.3 and 0.4 eV too small, and two more junctions were left out since laboratories disagree. Its mean error was 0.58 eV in a value, more than the measured values' mean size of 0.34 eV, and 0.43 eV in a change between two junctions, which beats predicting no change (0.73 eV) only through one of the five. Two barriers calculated as 1.1 eV were measured as 0.16 and 0.30 eV, and one calculated as −0.54 eV as 0.15 eV. HSE06, which hadn't been chosen beforehand, did better on the same five, with 0.37 eV in a value and 0.16 eV in a change. The barrier for electrons did worse than predicting no change, with a mean error of 1.2 eV on six junctions, whose values were derived from valence offsets and gaps, or from tunnelling fits that their authors call underestimates (Kim et al., 2017 and 2019; Cho et al., 2021). Alloys and the gaps are unchecked.", "properties": {"barrier for holes": {"bar": "missed, with too few cases, an error in a change of 0.43 eV, against a bar of 0.35 and 0.73 for predicting no change, and an error in a value of 0.58 eV, against a bar of 0.17", "least_change_taken_as_resolved": "0.75 eV"}}, "failed": {"barrier for electrons": "an error in a change of 0.83 eV, against a bar of 0.13 and 0.27 for predicting no change"}}, "warnings": "An alloy is one small ordered cell, the interfaces are undoped, and the atoms don't vibrate. Whether a layer could be grown, or would relax its strain, separate or take another structure, is untested. Each bulk layer keeps a centre of inversion, so a ferroelectric is calculated unpolarised. The superlattice's free planes can polarise. In five junctions with a titanate, barring their moves in the plane changed the r²SCAN line-up by up to 0.05 eV. Relaxed in the DFT code's r²SCAN, eleven alloys' lattice constants lay from 0.1% below to 0.8% above the interpolated ones, so an alloy's strains can be out by that much. Two B cations in equal amounts are in rock-salt order, whose gap may be far from a random alloy's. The layers share an AO plane at one interface and a BO₂ plane at the other, and the barriers are the mean of the two. Those planes leave no charge even where the cations' valences differ, so any electron gas is left out.", "definitions": "The barrier for electrons is the second layer's conduction edge less the first's, and that for holes is the first's valence edge less the second's. Of the four methods, the last is the result, and the only one that the check against measurements speaks of. The substrate only sets the lattice in the plane. Strain is positive under tension, against a lattice that in an alloy is interpolated linearly between calculated ones.", "barriers_from_the_first_layer_into_the_second_eV": {"r²SCAN": {"electrons": -0.631, "holes": 0.058}, "HSE06": {"electrons": -0.678, "holes": -0.036}, "dielectric-dependent hybrid": {"electrons": -0.739, "holes": -0.129}, "that hybrid with spin–orbit coupling": {"electrons": -0.476, "holes": -0.126}}, "calculated_alignment": "straddling (type I)", "layers": [{"material": "La₀.₅Bi₀.₅InO₃", "is_an_ordered_model_of_an_alloy": true, "strains_along_the_cell_vectors_in_the_plane_percent": [-1.91, -1.91], "principal_strains_in_the_plane_percent": [-1.91, -1.91], "strain_along_the_growth_percent": 2.45, "mean_bonds_A": {"In–O": 2.164}, "mean_B_O_B_angles_degrees": {"in the plane": 141.4, "across the plane": 143.6}, "electronic_permittivity_r2scan": 5.1, "share_of_exact_exchange": 0.196, "orbitals_of_the_edges_r2scan": {"valence": {"O 2s": 0.006, "O 2p": 0.822, "In 5p": 0.007, "La 5d": 0.012, "Bi 6s": 0.138}, "conduction": {"O 2s": 0.109, "O 2p": 0.133, "In 5s": 0.103, "In 5p": 0.074, "La 5d": 0.124, "La 4f": 0.007, "Bi 6s": 0.005, "Bi 6p": 0.439}}, "gap_eV": {"r²SCAN": 3.638, "HSE06": 4.338, "dielectric-dependent hybrid": 4.647, "that hybrid with spin–orbit coupling": 4.018}, "structure_before_relaxing_A": {"symbols": ["O", "O", "O", "O", "O", "O", "O", "O", "O", "O", "O", "O", "In", "In", "In", "In", "La", "Bi", "La", "Bi"], "cell": [[5.704, 0.0, 0.0], [0.0, 5.704, 0.0], [0.0, 0.0, 8.319653]], "positions": [[1.2834, 1.5686, -0.207983], [4.1354, 1.2834, 0.207983], [1.5686, 4.4206, -0.207983], [4.4206, 4.1354, 0.207983], [0.285212, 0.0, 2.079913], [2.566788, 2.852, 2.079913], [1.2834, 1.5686, 4.367809], [4.1354, 1.2834, 3.951844], [1.5686, 4.4206, 4.367809], [4.4206, 4.1354, 3.951844], [-0.285212, 0.0, 6.23974], [3.137212, 2.852, 6.23974], [0.0, 0.0, 0.0], [2.852, 2.852, 0.0], [0.0, 0.0, 4.159827], [2.852, 2.852, 4.159827], [2.852, 0.0, 2.079913], [0.0, 2.852, 2.079913], [2.852, 0.0, 6.23974], [0.0, 2.852, 6.23974]]}, "structure_after_relaxing_A": {"symbols": ["O", "O", "O", "O", "O", "O", "O", "O", "O", "O", "O", "O", "In", "In", "In", "In", "La", "Bi", "La", "Bi"], "cell": [[5.704, 0.0, 0.0], [0.0, 5.704, 0.0], [0.0, 0.0, 8.425374]], "positions": [[1.09172, 1.752632, 7.841847], [3.895453, 1.071921, 0.415635], [1.808547, 4.632079, 8.009739], [4.61228, 3.951368, 0.583527], [0.598517, 0.224412, 2.106343], [2.132023, 3.05376, 2.106343], [1.09172, 1.752632, 4.796214], [3.895453, 1.071921, 3.797052], [1.808547, 4.632079, 4.628322], [4.61228, 3.951368, 3.62916], [5.105483, -0.224412, 6.31903], [3.571977, 2.65024, 6.31903], [0.0, 0.0, -0.0], [2.852, 2.852, -0.0], [0.0, 0.0, 4.212687], [2.852, 2.852, 4.212687], [2.906013, -0.249376, 2.106343], [-0.077289, 2.641729, 2.106343], [2.797987, 0.249376, 6.31903], [0.077289, 3.062271, 6.31903]]}}, {"material": "PbHfO₃", "is_an_ordered_model_of_an_alloy": false, "strains_along_the_cell_vectors_in_the_plane_percent": [-1.89, -1.89], "principal_strains_in_the_plane_percent": [-1.89, -1.89], "strain_along_the_growth_percent": 1.66, "mean_bonds_A": {"Hf–O": 2.078}, "mean_B_O_B_angles_degrees": {"in the plane": 156.2, "across the plane": 162.8}, "electronic_permittivity_r2scan": 5.79, "share_of_exact_exchange": 0.173, "orbitals_of_the_edges_r2scan": {"valence": {"O 2p": 0.754, "Pb 6s": 0.237}, "conduction": {"O 2s": 0.151, "O 2p": 0.082, "Hf 5s": 0.01, "Hf 6s": 0.006, "Hf 5d": 0.049, "Pb 6p": 0.7}}, "gap_eV": {"r²SCAN": 3.065, "HSE06": 3.624, "dielectric-dependent hybrid": 3.779, "that hybrid with spin–orbit coupling": 3.416}, "structure_before_relaxing_A": {"symbols": ["O", "O", "O", "O", "O", "O", "O", "O", "O", "O", "O", "O", "Hf", "Hf", "Hf", "Hf", "Pb", "Pb", "Pb", "Pb"], "cell": [[5.704, 0.0, 0.0], [0.0, 5.704, 0.0], [0.0, 0.0, 8.316772]], "positions": [[1.2834, 1.5686, -0.207925], [4.1354, 1.2834, 0.207925], [1.5686, 4.4206, -0.207925], [4.4206, 4.1354, 0.207925], [0.285192, 0.0, 2.079193], [2.566808, 2.852, 2.079193], [1.2834, 1.5686, 4.366311], [4.1354, 1.2834, 3.950461], [1.5686, 4.4206, 4.366311], [4.4206, 4.1354, 3.950461], [-0.285192, 0.0, 6.237579], [3.137192, 2.852, 6.237579], [0.0, 0.0, 0.0], [2.852, 2.852, 0.0], [0.0, 0.0, 4.158386], [2.852, 2.852, 4.158386], [2.852, 0.0, 2.079193], [0.0, 2.852, 2.079193], [2.852, 0.0, 6.237579], [0.0, 2.852, 6.237579]]}, "structure_after_relaxing_A": {"symbols": ["O", "O", "O", "O", "O", "O", "O", "O", "O", "O", "O", "O", "Hf", "Hf", "Hf", "Hf", "Pb", "Pb", "Pb", "Pb"], "cell": [[5.704, 0.0, 0.0], [0.0, 5.704, 0.0], [0.0, 0.0, 8.358879]], "positions": [[1.168868, 1.681885, 8.137993], [4.020868, 1.170115, 0.220886], [1.683132, 4.533885, 8.137993], [4.535132, 4.022115, 0.220886], [0.31439, 0.039331, 2.08972], [2.53761, 2.891331, 2.08972], [1.168868, 1.681885, 4.400325], [4.020868, 1.170115, 3.958554], [1.683132, 4.533885, 4.400325], [4.535132, 4.022115, 3.958554], [5.38961, -0.039331, 6.269159], [3.16639, 2.812669, 6.269159], [0.0, 0.0, 0.0], [2.852, 2.852, 0.0], [0.0, 0.0, 4.179439], [2.852, 2.852, 4.179439], [2.841422, -0.085301, 2.08972], [0.010578, 2.766699, 2.08972], [2.862578, 0.085301, 6.269159], [-0.010578, 2.937301, 6.269159]]}}], "superlattice": {"thicknesses_A": {"La₀.₅Bi₀.₅InO₃": 23.2, "PbHfO₃": 27.2}, "atoms_held": [1, 3, 6, 8, 11, 14, 17, 20, 23, 26, 29, 31, 34, 36, 39, 42, 45, 48, 51, 53, 56, 59, 63, 66, 70, 73, 76, 79, 82, 85, 89, 92, 95, 98, 102, 105, 108, 111, 115, 118], "structure_before_relaxing_A": {"symbols": ["O", "O", "O", "O", "O", "O", "O", "O", "O", "O", "O", "O", "O", "O", "O", "O", "O", "O", "O", "O", "O", "O", "O", "O", "O", "O", "O", "O", "O", "O", "O", "O", "O", "In", "In", "In", "In", "In", "In", "In", "In", "In", "In", "In", "La", "La", "La", "Bi", "Bi", "Bi", "La", "La", "Bi", "Bi", "Bi", "O", "O", "O", "O", "O", "O", "O", "O", "O", "O", "O", "O", "O", "O", "O", "O", "O", "O", "O", "O", "O", "O", "O", "O", "O", "O", "O", "O", "O", "O", "O", "O", "O", "O", "O", "O", "O", "O", "O", "Hf", "Hf", "Hf", "Hf", "Hf", "Hf", "Hf", "Hf", "Hf", "Hf", "Hf", "Hf", "Hf", "Pb", "Pb", "Pb", "Pb", "Pb", "Pb", "Pb", "Pb", "Pb", "Pb", "Pb", "Pb", "Pb"], "cell": [[5.704, 0.0, 0.0], [0.0, 5.704, 0.0], [0.0, 0.0, 50.336135]], "positions": [[1.09172, 1.752632, 49.752608], [1.09172, 1.752632, 7.841847], [1.09172, 1.752632, 16.267221], [3.895453, 1.071921, 8.841009], [3.895453, 1.071921, 17.266383], [1.808547, 4.632079, 49.9205], [1.808547, 4.632079, 8.009739], [1.808547, 4.632079, 16.435113], [4.61228, 3.951368, 9.008901], [4.61228, 3.951368, 17.434275], [0.598517, 0.224412, 2.106343], [0.598517, 0.224412, 10.531717], [0.598517, 0.224412, 18.957091], [2.132023, 3.05376, 2.106343], [2.132023, 3.05376, 10.531717], [2.132023, 3.05376, 18.957091], [1.09172, 1.752632, 4.796214], [1.09172, 1.752632, 13.221588], [1.09172, 1.752632, 21.646962], [3.895453, 1.071921, 3.797052], [3.895453, 1.071921, 12.222426], [3.895453, 1.071921, 20.6478], [1.808547, 4.632079, 4.628322], [1.808547, 4.632079, 13.053696], [1.808547, 4.632079, 21.47907], [4.61228, 3.951368, 3.62916], [4.61228, 3.951368, 12.054534], [4.61228, 3.951368, 20.479908], [5.105483, 5.479588, 6.31903], [5.105483, 5.479588, 14.744404], [3.571977, 2.65024, 6.31903], [3.571977, 2.65024, 14.744404], [3.571977, 2.65024, 23.169778], [0.0, 0.0, 0.0], [0.0, 0.0, 8.425374], [0.0, 0.0, 16.850748], [2.852, 2.852, 8.425374], [2.852, 2.852, 16.850748], [0.0, 0.0, 4.212687], [0.0, 0.0, 12.638061], [0.0, 0.0, 21.063435], [2.852, 2.852, 4.212687], [2.852, 2.852, 12.638061], [2.852, 2.852, 21.063435], [2.906013, 5.454624, 2.106343], [2.906013, 5.454624, 10.531717], [2.906013, 5.454624, 18.957091], [5.626711, 2.641729, 2.106343], [5.626711, 2.641729, 10.531717], [5.626711, 2.641729, 18.957091], [2.797987, 0.249376, 6.31903], [2.797987, 0.249376, 14.744404], [0.077289, 3.062271, 6.31903], [0.077289, 3.062271, 14.744404], [0.077289, 3.062271, 23.169778], [1.168868, 1.681885, 25.038612], [1.168868, 1.681885, 33.397491], [1.168868, 1.681885, 41.75637], [4.020868, 1.170115, 25.480384], [4.020868, 1.170115, 33.839263], [4.020868, 1.170115, 42.198142], [4.020868, 1.170115, 0.220886], [1.683132, 4.533885, 25.038612], [1.683132, 4.533885, 33.397491], [1.683132, 4.533885, 41.75637], [4.535132, 4.022115, 25.480384], [4.535132, 4.022115, 33.839263], [4.535132, 4.022115, 42.198142], [4.535132, 4.022115, 0.220886], [0.31439, 0.039331, 27.349218], [0.31439, 0.039331, 35.708097], [0.31439, 0.039331, 44.066976], [2.53761, 2.891331, 27.349218], [2.53761, 2.891331, 35.708097], [2.53761, 2.891331, 44.066976], [1.168868, 1.681885, 29.659823], [1.168868, 1.681885, 38.018702], [1.168868, 1.681885, 46.377581], [4.020868, 1.170115, 29.218052], [4.020868, 1.170115, 37.576931], [4.020868, 1.170115, 45.93581], [1.683132, 4.533885, 29.659823], [1.683132, 4.533885, 38.018702], [1.683132, 4.533885, 46.377581], [4.535132, 4.022115, 29.218052], [4.535132, 4.022115, 37.576931], [4.535132, 4.022115, 45.93581], [5.38961, 5.664669, 23.169778], [5.38961, 5.664669, 31.528657], [5.38961, 5.664669, 39.887536], [5.38961, 5.664669, 48.246415], [3.16639, 2.812669, 31.528657], [3.16639, 2.812669, 39.887536], [3.16639, 2.812669, 48.246415], [0.0, 0.0, 25.259498], [0.0, 0.0, 33.618377], [0.0, 0.0, 41.977256], [2.852, 2.852, 25.259498], [2.852, 2.852, 33.618377], [2.852, 2.852, 41.977256], [2.852, 2.852, 0.0], [0.0, 0.0, 29.438937], [0.0, 0.0, 37.797816], [0.0, 0.0, 46.156695], [2.852, 2.852, 29.438937], [2.852, 2.852, 37.797816], [2.852, 2.852, 46.156695], [2.841422, 5.618699, 27.349218], [2.841422, 5.618699, 35.708097], [2.841422, 5.618699, 44.066976], [0.010578, 2.766699, 27.349218], [0.010578, 2.766699, 35.708097], [0.010578, 2.766699, 44.066976], [2.862578, 0.085301, 23.169778], [2.862578, 0.085301, 31.528657], [2.862578, 0.085301, 39.887536], [2.862578, 0.085301, 48.246415], [5.693422, 2.937301, 31.528657], [5.693422, 2.937301, 39.887536], [5.693422, 2.937301, 48.246415]]}, "structure_after_relaxing_A": {"symbols": ["O", "O", "O", "O", "O", "O", "O", "O", "O", "O", "O", "O", "O", "O", "O", "O", "O", "O", "O", "O", "O", "O", "O", "O", "O", "O", "O", "O", "O", "O", "O", "O", "O", "In", "In", "In", "In", "In", "In", "In", "In", "In", "In", "In", "La", "La", "La", "Bi", "Bi", "Bi", "La", "La", "Bi", "Bi", "Bi", "O", "O", "O", "O", "O", "O", "O", "O", "O", "O", "O", "O", "O", "O", "O", "O", "O", "O", "O", "O", "O", "O", "O", "O", "O", "O", "O", "O", "O", "O", "O", "O", "O", "O", "O", "O", "O", "O", "O", "Hf", "Hf", "Hf", "Hf", "Hf", "Hf", "Hf", "Hf", "Hf", "Hf", "Hf", "Hf", "Hf", "Pb", "Pb", "Pb", "Pb", "Pb", "Pb", "Pb", "Pb", "Pb", "Pb", "Pb", "Pb", "Pb"], "cell": [[5.704, 0.0, 0.0], [0.0, 5.704, 0.0], [0.0, 0.0, 50.336135]], "positions": [[1.064755, 1.825616, 50.164763], [1.09172, 1.752632, 7.841847], [1.076623, 1.760805, 16.275959], [3.895453, 1.071921, 8.841009], [3.853414, 1.057934, 17.224821], [1.851757, 4.643492, 50.155126], [1.808547, 4.632079, 8.009739], [1.783213, 4.63305, 16.439343], [4.61228, 3.951368, 9.008901], [4.546766, 4.006403, 17.53849], [0.565324, 0.261689, 2.150444], [0.598517, 0.224412, 10.531717], [0.562306, 0.289488, 18.934371], [2.227591, 3.012512, 2.079282], [2.132023, 3.05376, 10.531717], [2.159756, 3.056669, 18.968098], [1.113831, 1.748111, 4.794398], [1.09172, 1.752632, 13.221588], [0.92713, 1.894084, 21.360374], [3.923097, 1.08459, 3.809168], [3.895453, 1.071921, 12.222426], [3.918287, 1.106497, 20.55882], [1.837874, 4.646692, 4.593044], [1.808547, 4.632079, 13.053696], [1.757739, 4.623604, 21.431083], [4.603196, 3.961858, 3.616048], [4.61228, 3.951368, 12.054534], [4.687629, 3.885456, 20.836138], [5.11041, 5.482147, 6.328993], [5.105483, 5.479588, 14.744404], [3.581411, 2.64539, 6.328684], [3.571977, 2.65024, 14.744404], [3.424534, 2.859864, 23.199776], [0.013623, -0.046177, 0.023658], [0.0, 0.0, 8.425374], [-0.032302, -0.004887, 16.837425], [2.852, 2.852, 8.425374], [2.860329, 2.86421, 16.854517], [-0.001792, -0.021825, 4.236044], [0.0, 0.0, 12.638061], [-0.0006, 0.046813, 21.049988], [2.880967, 2.856308, 4.215532], [2.852, 2.852, 12.638061], [2.806435, 2.817597, 21.083341], [2.917103, 5.460358, 2.152343], [2.906013, 5.454624, 10.531717], [2.882234, 5.462885, 18.912678], [5.674829, 2.564885, 2.037978], [5.626711, 2.641729, 10.531717], [5.682744, 2.590772, 19.085656], [2.800996, 0.248726, 6.317308], [2.797987, 0.249376, 14.744404], [0.082908, 3.045882, 6.311926], [0.077289, 3.062271, 14.744404], [-0.091316, 3.211691, 22.973687], [1.215659, 1.674871, 24.927224], [1.168868, 1.681885, 33.397491], [1.16056, 1.689312, 41.756535], [4.082201, 1.220963, 25.571528], [4.020868, 1.170115, 33.839263], [4.022642, 1.18103, 42.201712], [3.983544, 1.21663, 0.484415], [1.693033, 4.529267, 24.97145], [1.683132, 4.533885, 33.397491], [1.681518, 4.540437, 41.752495], [4.537304, 4.061037, 25.545565], [4.535132, 4.022115, 33.839263], [4.523227, 4.032191, 42.198015], [4.494082, 3.996217, 0.525082], [0.360968, -0.011865, 27.349935], [0.31439, 0.039331, 35.708097], [0.320236, 0.070084, 44.062987], [2.546055, 2.901917, 27.342251], [2.53761, 2.891331, 35.708097], [2.515122, 2.907948, 44.064025], [1.202777, 1.663603, 29.685949], [1.168868, 1.681885, 38.018702], [1.168013, 1.687375, 46.360822], [4.049594, 1.186852, 29.204143], [4.020868, 1.170115, 37.576931], [4.053197, 1.226341, 45.880752], [1.68385, 4.522569, 29.681242], [1.683132, 4.533885, 38.018702], [1.671928, 4.543148, 46.376976], [4.534338, 4.038261, 29.197677], [4.535132, 4.022115, 37.576931], [4.482289, 4.069987, 45.917143], [5.293348, 5.480806, 23.209646], [5.391514, 5.653114, 31.527543], [5.38961, 5.664669, 39.887536], [5.358038, 5.874615, 48.22141], [3.181485, 2.822474, 31.528791], [3.16639, 2.812669, 39.887536], [3.126933, 2.861454, 48.271009], [0.018647, 0.047132, 25.282039], [0.0, 0.0, 33.618377], [-0.003063, -0.0024, 41.977941], [2.863226, 2.857194, 25.267664], [2.852, 2.852, 33.618377], [2.845966, 2.854311, 41.975449], [2.815776, 2.834907, -0.003788], [0.020876, 0.012933, 29.437015], [0.0, 0.0, 37.797816], [-0.017279, -0.021484, 46.157207], [2.852497, 2.853966, 29.435396], [2.852, 2.852, 37.797816], [2.846639, 2.846447, 46.14135], [2.889558, 5.627746, 27.358996], [2.841422, 5.618699, 35.708097], [2.838028, 5.605621, 44.062155], [-0.030822, 2.850565, 27.334335], [0.010578, 2.766699, 35.708097], [-0.003261, 2.722871, 44.060578], [2.797199, 0.089848, 23.163049], [2.863802, 0.083243, 31.529668], [2.862578, 0.085301, 39.887536], [2.828276, -0.032524, 48.237951], [5.695872, 2.950453, 31.530506], [5.693422, 2.937301, 39.887536], [5.697124, 2.689929, 48.225426]]}}, "run_times": ["r²SCAN relaxation of a strained layer in the DFT code, 4 runs (20 atoms): 50 to 102 s each on 16 vCPUs (Intel Xeon).", "r²SCAN bands and permittivity of a strained layer in the DFT code, 2 runs (20 atoms): 121 to 155 s each on 16 vCPUs (AMD EPYC, Intel Xeon).", "r²SCAN, HSE06, dielectric-dependent hybrid and spin–orbit levels of a strained layer in the DFT code, 2 runs (20 atoms): 167 to 635 s each on 16 vCPUs (AMD EPYC, Intel Xeon).", "r²SCAN relaxation of the superlattice (120 atoms): 776 s on 16 vCPUs (Intel Xeon)."]}